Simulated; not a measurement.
{"title": "GeH₂* → GeH* + H*, bridging the two atoms of one dimer (Si and Si) on Si(001)-2×1", "sort": "decomposition of an adsorbed fragment", "process": "epitaxy on Si from the vapour, or its doping, pretreatment or contamination", "equation": "GeH₂* → GeH* + H*", "surface": "Si(001)-2×1: rows of dimers, eight to a cell. It is clean but for the reacting site. The site is the two atoms of one dimer (Si and Si), which the group bridges. In the equation, * marks a group on the surface.", "series": [{"series": "decomposition of an adsorbed fragment, as the reaction changes (crystal: Si; face: (001)-2×1; cover of the other sites: none; bridging the two atoms of one dimer (Si and Si))", "what_changes": "the reaction", "here": "GeH₂* → GeH* + H*"}, {"series": "decomposition of an adsorbed fragment, as the crystal changes (reaction: GeH₂* → GeH* + H*; face: (001)-2×1; cover of the other sites: none; site: the two atoms of one dimer, bridged)", "what_changes": "the crystal", "here": "Si, bridging the two atoms of one dimer (Si and Si)"}, {"series": "decomposition of an adsorbed fragment, as the crystal changes (reaction: GeH₂* → GeH* + H*; face: (001)-2×1; cover of the other sites: none; strain: that of growth on Si; bridging the two atoms of one dimer (Si and Si))", "what_changes": "the crystal", "here": "Si"}, {"series": "decomposition of an adsorbed fragment, as the site changes (reaction: GeH₂* → GeH* + H*; crystal: Si; face: (001)-2×1; cover of the other sites: none)", "what_changes": "the site", "here": "bridging the two atoms of one dimer (Si and Si)"}, {"series": "decomposition of an adsorbed fragment, as the top layers change (reaction: GeH₂* → GeH* + H*; crystal: Si; face: (001)-2×1; cover of the other sites: none; site: the two atoms of one dimer, bridged)", "what_changes": "the top layers", "here": "the crystal's own, bridging the two atoms of one dimer (Si and Si)"}], "method": {"slab": "The slab has 7 atomic layers, and was built at the bulk's r²SCAN+rVV10 lattice constants. Its lowest two layers are held, as is the underside's ending of H. The top's reconstruction and cover were chosen, and weren't tested against others. For this record DFT relaxed all but the 64 held atoms of the slab's 147 (GeSi₁₁₂H₃₄), in a periodic cell of 15.37 by 15.37 Å at 90° (2.36 nm²) that is 25 Å high.", "dft": "Plane-wave PAW DFT in our DFT code, with a cutoff of 510 eV (around which the plane waves fade out), the single k-point (0.25, 0.25), Gaussian smearing of 0.02 eV and a dipole correction. Structures were converged on r²SCAN+rVV10's own forces, to 0.03 eV/Å unless a doubt says otherwise, by our optimiser, in which a learned potential only chooses the next point. Each energy is then a single point with a search for lower electronic states, magnetic ones included. The values in HSE06-D3(BJ), rev-vdW-DF2 and RPBE are such single points on r²SCAN+rVV10's structures, and not those methods' own minima or saddles. RPBE has no dispersion term, so can put a state that dispersion binds, as it does a large adsorbed molecule, far too high.", "search": "Paths were searched with the potential PET-MAD (PET-MAD-S 1.6, learned from r²SCAN without spin), with D3(BJ) added. From 4 choices of reacting atoms it relaxed 103 poses with the bonds half made, tried to climb from 9 of them to saddles, and drove the bonds from 10 other starts, and found 19 paths, repeats included. 2 of the lowest paths were then tried in DFT. The record gives one that runs downhill from the gas if there is one, and otherwise the lowest, preferring those without side reactions. Each saddle has a negative curvature in DFT, and was followed down on both sides. A lower path, or another reaction altogether, may exist.", "zero_point_terms": "They are harmonic, from the vibrations of 9 atoms at and around the reacting bonds, with all the others held. Each is for r²SCAN+rVV10's own states, and needn't suit a method whose value is between others.", "warnings": "The optimiser's points go through the program's interface for dynamics, which can warn of a trajectory's energy whenever the search jumps to an unrelated structure. A real change of electronic state at a given structure shows against its single point, and is then listed as a doubt."}, "known_errors": ["This sort of step missed our check against measurements. Against a barrier that we estimated from the measured lifetime of SiH₃ on Si(001) and an assumed prefactor, with zero-point terms added and the lowest of our mechanisms, r²SCAN+rVV10 was 0.34 eV too low (36% of its size). On the same structures the error was 0.34 eV (37%) in HSE06-D3(BJ), 0.53 eV (56%) in rev-vdW-DF2, 0.40 eV (43%) in RPBE.", "In 94 random steps of this kind, a second search with two to four times the tries found a path more than 0.1 eV lower, or one with no barrier, in 6, where barriers averaged 1.0 eV. Six slower ones hadn't ended, and neither search can find a mechanism that wasn't among its routes.", "On our structures, mostly of non-metals, VASP's single points repeated 133 of r²SCAN+rVV10's barriers to 0.008 eV on average (1% of their mean size), and 159 reaction energies to 0.012 eV (1%). A finer k-mesh moved such values by under 0.01 eV on average (under 1%), and by 0.17 eV at most.", "Energies are electronic ones, extrapolated to no smearing, with no zero-point, thermal or entropy terms and no spin–orbit coupling. They hold for this slab and coverage, and the slab's size wasn't varied for this case."], "doubts": ["Some of these results are doubtful; see the notes after them."], "reacting_bonds": {"site_and_mechanism": "the group's H moves to a surface Si atom that is two bonds from its site", "bonds_to_form": ["H147–Si8"], "bonds_to_break": ["Ge145–H147"]}, "outcome": "One saddle was found on the path.", "values": [{"quantity": "barrier", "definition": "The energy of the saddle less that of the surface before the step.", "eV": {"r²SCAN+rVV10": 0.79, "HSE06-D3(BJ)": 0.92, "rev-vdW-DF2": 0.69, "RPBE": 0.73}, "agreement": "The slab's 3 methods with dispersion span 0.23 eV, or 29% of r²SCAN+rVV10's value.", "zero_point_term_to_add_eV": {"r²SCAN+rVV10": -0.1}}, {"quantity": "reverse barrier", "definition": "The energy of the saddle less that of the path's end.", "eV": {"r²SCAN+rVV10": 1.17, "HSE06-D3(BJ)": 1.19, "rev-vdW-DF2": 1.02, "RPBE": 1.02}, "agreement": "The slab's 3 methods with dispersion span 0.17 eV, or 15% of r²SCAN+rVV10's value.", "zero_point_term_to_add_eV": {"r²SCAN+rVV10": -0.09}}, {"quantity": "reaction energy", "definition": "The energy of the path's end less that of the surface before the step. It's negative where the step releases energy. The product is the minimum in which this path ends, and may not be the lowest.", "eV": {"r²SCAN+rVV10": -0.38, "HSE06-D3(BJ)": -0.27, "rev-vdW-DF2": -0.33, "RPBE": -0.28}, "agreement": "The slab's 3 methods with dispersion agree on the sign, and span 0.11 eV, or 29% of r²SCAN+rVV10's value. RPBE, without dispersion, has the same sign as r²SCAN+rVV10.", "zero_point_term_to_add_eV": {"r²SCAN+rVV10": -0.01}}], "rate_constants": {"about": "log₁₀ of rates in s⁻¹ over one saddle at one site, by harmonic transition-state theory. Each takes its method's energies, and r²SCAN+rVV10's quantum vibrations of the atoms that the zero-point terms cover, with those under 50 cm⁻¹ raised to that. The spread is that of the methods with dispersion. It isn't the whole error, since tunnelling, other paths, anharmonic motion and the other atoms' entropy are left out. None is given where a barrier is too low for the theory, or from a molecule that the method binds by under 3kT. They haven't been checked against measurements, and aren't rates of growth or etching.", "tables": [{"of": "From the surface before the step over the saddle.", "rates": [{"celsius": 400, "log10_per_second": {"r²SCAN+rVV10": 7.5, "HSE06-D3(BJ)": 6.5, "rev-vdW-DF2": 8.3, "RPBE": 7.9}, "spread_in_decades": 1.8}, {"celsius": 600, "log10_per_second": {"r²SCAN+rVV10": 8.8, "HSE06-D3(BJ)": 8.0, "rev-vdW-DF2": 9.4, "RPBE": 9.1}, "spread_in_decades": 1.4}, {"celsius": 800, "log10_per_second": {"r²SCAN+rVV10": 9.6, "HSE06-D3(BJ)": 8.9, "rev-vdW-DF2": 10.0, "RPBE": 9.8}, "spread_in_decades": 1.1}, {"celsius": 1000, "log10_per_second": {"r²SCAN+rVV10": 10.1, "HSE06-D3(BJ)": 9.6, "rev-vdW-DF2": 10.5, "RPBE": 10.3}, "spread_in_decades": 0.9}]}, {"of": "Backwards from the path's end over the saddle.", "rates": [{"celsius": 400, "log10_per_second": {"r²SCAN+rVV10": 4.6, "HSE06-D3(BJ)": 4.4, "rev-vdW-DF2": 5.7, "RPBE": 5.7}, "spread_in_decades": 1.3}, {"celsius": 600, "log10_per_second": {"r²SCAN+rVV10": 6.5, "HSE06-D3(BJ)": 6.4, "rev-vdW-DF2": 7.4, "RPBE": 7.4}, "spread_in_decades": 1.0}, {"celsius": 800, "log10_per_second": {"r²SCAN+rVV10": 7.7, "HSE06-D3(BJ)": 7.6, "rev-vdW-DF2": 8.4, "RPBE": 8.4}, "spread_in_decades": 0.8}, {"celsius": 1000, "log10_per_second": {"r²SCAN+rVV10": 8.6, "HSE06-D3(BJ)": 8.5, "rev-vdW-DF2": 9.2, "RPBE": 9.2}, "spread_in_decades": 0.7}]}]}, "notes": ["A separate search over sites and conformers found no product of this equation alone that lies more than 0.05 eV below this path's.", "HSE06-D3(BJ)'s values are less sure, since the program warned of the surface before the step, the saddle and the path's end (dispersion reference change)."], "states": {"about": "All of these are r²SCAN+rVV10's, unless a key names another method. An atom's number is its place in the cell, and a bonded neighbour is any atom within about 1.3 times the sum of the covalent radii, which at a saddle can be a mere contact. Energies count from the surface before the step, with any arriving gas far away. An imaginary wavenumber is from DFT's curvature along a direction that the optimiser's model gave, so its size is a lower limit. Stiff vibrations are the harmonic ones above 1300 cm⁻¹, of the atoms around the reacting bonds alone. Bader's charges are left out where their basins were doubtful, and on a slab with covalent bonds between like atoms, where their signs can mislead. Löwdin's are on another scale, and are too positive by the electrons that their orbitals miss, as their mean shows. Atoms' moments are Hirshfeld's. A slab's gap and edges are those of the whole thin slab at its k-points, surface states and underside included, so they aren't the material's own. Those points omit Γ, so they can overstate even the slab's gap, and serve only to compare states. The dipole is the whole cell's, and is positive where its positive end is on top.", "in_order": [{"state": "the surface before the step", "is": "a minimum", "energy_eV": 0.0, "lengths_Å": {"H147–Si8": 3.83, "Ge145–H147": 1.52}, "stiff_vibrations_per_cm": [2111, 2142], "bonded_neighbours_Å": {"Si8": "Si7 2.32, Si20 2.38, Si24 2.38", "Ge145": "H147 1.52, H146 1.52, Si11 2.38, Si12 2.38", "H147": "Ge145 1.52"}, "loewdin_charges_e": {"Si8": -0.14, "Ge145": 0.2, "H147": 0.0, "mean of all atoms": 0.04}, "gap_eV": {"r²SCAN+rVV10": 0.63, "HSE06-D3(BJ)": 1.01}, "band_edges_from_the_vacuum_eV": {"r²SCAN+rVV10": {"highest_filled": -5.22, "lowest_empty": -4.6}, "HSE06-D3(BJ)": {"highest_filled": -5.4, "lowest_empty": -4.39}}, "dipole_e_Å": -0.15}, {"state": "the path's start", "is": "a minimum", "energy_eV": 0.0, "lengths_Å": {"H147–Si8": 3.83, "Ge145–H147": 1.52}}, {"state": "the saddle", "is": "a saddle", "energy_eV": 0.79, "lengths_Å": {"H147–Si8": 1.73, "Ge145–H147": 1.95}, "angles_deg": {"Ge145–H147–Si8": 139}, "imaginary_wavenumber_per_cm": 796, "stiff_vibrations_per_cm": [1998], "bonded_neighbours_Å": {"Si8": "H147 1.73, Si7 2.36, Si24 2.38, Si20 2.41", "Ge145": "H146 1.55, H147 1.95, Si12 2.37, Si11 2.41", "H147": "Si8 1.73, Ge145 1.95"}, "loewdin_charges_e": {"Si8": -0.02, "Ge145": 0.06, "H147": 0.0, "mean of all atoms": 0.04}, "gap_eV": {"r²SCAN+rVV10": 0.34, "HSE06-D3(BJ)": 0.66}, "dipole_e_Å": -0.22}, {"state": "the path's end", "is": "a minimum", "energy_eV": -0.38, "lengths_Å": {"H147–Si8": 1.49, "Ge145–H147": 4.2}, "stiff_vibrations_per_cm": [1871, 2172], "bonded_neighbours_Å": {"Si8": "H147 1.49, Si20 2.36, Si24 2.36, Si7 2.39", "Ge145": "H146 1.58, Si11 2.40, Si12 2.41", "H147": "Si8 1.49"}, "loewdin_charges_e": {"Si8": 0.18, "Ge145": -0.03, "H147": -0.04, "mean of all atoms": 0.04}, "moments_muB": {"cell": 0.0, "Si7": -0.56, "Si12": 0.2, "Si11": 0.19, "Ge145": 0.19}, "gap_eV": {"r²SCAN+rVV10": 0.53, "HSE06-D3(BJ)": 0.85}, "dipole_e_Å": -0.3}]}, "structures": {"about": "Positions in Å of the reacting groups and the atoms that hold them, with the vacuum along +z. The slab is periodic in its plane, so two bonded atoms may be printed a cell apart. The minima and saddles are r²SCAN+rVV10's.", "the path's start": "Si7 8.74 3.79 14.55; Si8 10.96 3.84 15.26; Si11 8.47 7.69 14.91; Si12 10.88 7.69 14.87; Si20 11.44 2.03 13.80; Si24 11.42 5.67 13.80; Ge145 9.71 7.69 16.94; H146 9.66 8.96 17.78; H147 9.67 6.42 17.78", "the saddle": "Si7 8.57 3.79 14.50; Si8 10.83 3.97 15.18; Si11 8.50 7.57 15.02; Si12 10.91 7.68 14.91; Si20 11.49 2.05 13.88; Si24 11.41 5.75 13.70; Ge145 9.86 6.83 16.86; H146 9.92 7.70 18.14; H147 10.49 5.01 16.52", "the path's end": "Si7 8.41 3.83 14.92; Si8 10.80 3.85 15.00; Si11 8.35 7.67 14.98; Si12 10.91 7.69 14.96; Si20 11.44 1.95 13.75; Si24 11.44 5.76 13.77; Ge145 9.64 7.61 17.01; H146 9.64 9.19 17.08; H147 11.34 3.82 16.39"}, "notes_on_the_results": {"doubts": ["A lower electronic state turned up at the path's end, and was relaxed there. The path itself was followed in a higher one."]}, "run_times": ["relaxations with the learned potential PET-MAD and D3(BJ) (147 atoms): 29 s on 8 vCPUs (AMD EPYC).", "r²SCAN+rVV10 relaxation in our DFT code, with the learned potential PET-MAD choosing the steps, 12 runs (147 to 149 atoms): 73 to 1,157 s each on 16 vCPUs (AMD EPYC, Intel Xeon).", "r²SCAN+rVV10 single point in our DFT code, with a search for lower electronic states, 13 runs (147 atoms): 201 to 913 s each on 16 vCPUs (AMD EPYC, Intel Xeon).", "search for the step's paths with the learned potential PET-MAD and D3(BJ) (147 atoms): 619 s on 16 vCPUs (Intel Xeon).", "r²SCAN+rVV10 search for saddles and their ends in our DFT code, with the learned potential PET-MAD choosing the steps (147 atoms): 962 s on 16 vCPUs (AMD EPYC).", "rev-vdW-DF2 single point in our DFT code, with a search for lower electronic states (147 atoms): 125 s on 16 vCPUs (AMD EPYC).", "RPBE single point in our DFT code, with a search for lower electronic states (147 atoms): 91 s on 16 vCPUs (AMD EPYC).", "HSE06-D3(BJ) single point in our DFT code, with a search for lower electronic states (147 atoms): 19 s on one H200.", "rev-vdW-DF2 single points on 2 structures in our DFT code, with a search for lower electronic states (147 atoms): 308 s on 16 vCPUs (AMD EPYC).", "RPBE single points on 2 structures in our DFT code, with a search for lower electronic states (147 atoms): 227 s on 16 vCPUs (AMD EPYC).", "HSE06-D3(BJ) single points on 2 structures in our DFT code, with a search for lower electronic states (147 atoms): 43 s on one H200.", "r²SCAN+rVV10 force constants by finite differences in our DFT code, 3 runs (147 atoms): 1,037 to 3,172 s each on 16 vCPUs (AMD EPYC, Intel Xeon).", "search for the lowest product with the learned potential PET-MAD and D3(BJ) (147 atoms): 392 s on 16 vCPUs (AMD EPYC)."]}